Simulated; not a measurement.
{"formula": "Cu3Ag", "space_group": "Cmmm", "property": "optical response and colour of a metal", "method": {"name": "r²SCAN", "program": "dft", "known_error": "In our tests on 21 metals, its reflectance near 633 nm missed the measured one by 4 percentage points in the median, but by 19 to 28 in copper, TiN and AuAl₂, and in an earlier test by 38 in VN."}, "notes": ["The spectrum is that of independent particles, without local fields or spin–orbit coupling. The free electrons' damping isn't calculated, but taken as 0.1 eV. The transitions between bands are smeared by 0.1 eV, and their lifetimes, which would smooth peaks and dips, are left out.", "A reflectance is a flat surface's at normal incidence, and the colour is that of its mirror reflection in daylight. They and ε are means over polarisations. The film is free-standing and has that mean ε, and the sunlight is AM1.5G. The sphere is far smaller than the wavelength, and a value for a range is a mean over photon energy.", "r²SCAN puts the filled d bands of Cu and Ag too high, so any transitions from them begin too low, in a true metal by some tenths of an eV.", "The lowest plasmon is taken as the first energy at which ε₁ rises through zero with an ε₂ under 2, or under 5 if that zero is sharp. The strongest peak of energy loss can lie far higher. Over 8 eV ε₁ often grazes zero, so the plasmon can be many eV wide, and another zero could have counted. Its energy hasn't been tested against measurement."], "caution": "The crystal's structure or ground state is in some doubt; see the notes after the results.", "structure": {"cell": {"a": 5.303, "b": 10.542, "c": 3.705}, "sites": [["Cu", "4e", 0.25, 0.25, 0], ["Cu", "4g", 0.2336, 0, 0], ["Cu", "4j", 0, 0.1198, 0.5], ["Ag", "4j", 0, 0.3709, 0.5]], "relaxed_in": "r²SCAN", "starting_structure": "a calculated one from the Open Quantum Materials Database"}, "values": {"unscreened_plasma_energy_of_free_electrons_eV": 8.74, "least_unscreened_plasma_energy_over_polarisations_eV": 8.54, "polarisation_of_plasmon_and_onset": "none, as they are those of the mean ε", "lowest_plasmon_eV": 8.93, "interband_onset_eV": null, "reflectance_percent": {"450 nm": 56, "550 nm": 67, "633 nm": 75, "650 nm": 79}, "permittivity_at_633_nm": {"ε1": -10, "ε2": 6.1}, "interband_ε2": {"0.5 eV": 11, "0.75 eV": 2.9, "1 eV": 1.1, "1.25 eV": 0.56, "1.5 eV": 0.34, "2 eV": 5.6, "3 eV": 6.1, "5 eV": 5.1}, "plasmonic_quality_−ε1/ε2_at_633_nm": 1.7, "colour_CIELAB": {"L*": 86, "a*": 1, "b*": 10, "C*": 10}, "sunlight_absorbed_by_an_opaque_piece_percent": 18, "daylight_through_a_10_nm_film_percent": 44, "width_of_hyperbolic_range_eV": 0.0, "absorption_of_a_small_sphere_in_water_um2_per_um3": {"400 to 700 nm": 31, "700 to 1350 nm": 0.75}, "mean_interband_ε2_from_800_to_2500_nm": 2.2}, "ground_state": {"method": "r²SCAN", "program": "dft", "energy_above_hull_meV_per_atom": 95, "magnetic_order": "none"}, "notes_on_the_results": {"notes": ["The free electrons' plasma energy is 8.74 eV (8.5 along a, 8.7 along b and 9.0 along c). With the transitions between bands, the lowest plasmon lies at 8.93 eV, where the mean ε₁ rises through zero and ε₂, with the free electrons' part, is 2.0.", "Up to 8 eV, the mean ε₂ of the transitions between bands has a local peak of 6.8 at 4.4 eV. It is already over 1 at 0.3 eV, the lowest energy that is looked at, so no onset is given. But it falls under 1 higher up. Counting only energies below 5 eV, it stays there longest from 1.05 eV, and that stretch ends at 1.71 eV. A clear window, in which it stays under 1 just above the plasmon, is looked for only where the plasmon lies under 5 eV.", "The absorption of a small sphere of it in water has no strong, clear peak between 0.5 and 5 eV, but rises to 100 μm² per μm³ by 5 eV. The sphere's plasmon needs ε₁ near −3.5 and a small ε₂.", "The remaining notes are on the crystal's structure and ground state.", "Another structure of this formula, one from OQMD in space group P4/nmm, lies 38 meV per atom below the crystal."]}, "run_times": {"this_property": ["r²SCAN single point with independent-particle optics (8 atoms, 512 k-points, 112 bands, k·p interpolation between the k-points): 2.1 min on 4 vCPUs (AMD EPYC)."]}}